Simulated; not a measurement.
{"formula": "K2RuCl6", "space_group": "C2/m", "property": "electronic permittivity and Born charges", "method": {"name": "HSE06 perturbation theory, with the ions held, on the structure from r²SCAN+rVV10, in its magnetic order", "program": "dft", "known_error": "In our tests of HSE06 on 15 magnetic insulators, beside four in which it gave no value or didn't finish, the electronic permittivity was typically 6% from the measured one, and no crystal's mean error was much over 10%, except in two compounds of Eu, whose values were 20 and 51% too high, but no tested crystal had a moment on a 4d or 5d metal."}, "notes": ["The indices and the reflectance, at normal incidence, hold well below the gap and above the vibrations, and the polarisability is by Clausius and Mossotti's relation. A single permittivity is a mean over directions, and the single index and the reflectance follow from the mean electronic permittivity. The principal indices are listed lowest first, and the birefringence is their spread.", "Tensors have x along a and y in the plane of a and b, and a Born tensor is that of the atom at its site's listed position, with a row for each direction of the field. An element's sites are numbered in the structure's order.", "The structure's stability wasn't tested in HSE06.", "The remaining notes are on the crystal's structure and ground state.", "Without a U, the gap in r²SCAN+rVV10 of a compound with moments on an open d shell can be several times too narrow.", "r²SCAN+rVV10 can choose the wrong magnetic order, or give one to a crystal that really has none."], "caution": "Some of these results are doubtful; see the notes after them.", "structure": {"cell": {"a": 11.552, "b": 6.974, "c": 11.492, "beta": 104.25}, "sites": [["K", "4i", 0.1192, 0, 0.3707], ["K", "4i", 0.3785, 0, 0.1277], ["Ru", "4i", 0.2512, 0, 0.7492], ["Cl", "4i", 0.1099, 0, 0.8598], ["Cl", "4i", 0.3929, 0, 0.6398], ["Cl", "8j", 0.1411, 0.2623, 0.1239], ["Cl", "8j", 0.1429, 0.2375, 0.623]], "relaxed_in": "r²SCAN+rVV10", "starting_structure": "a calculated one from the Materials Project"}, "values": {"electronic_permittivity": 3.43, "refractive_index": 1.85, "principal_refractive_indices": [1.832, 1.833, 1.891], "birefringence": 0.06, "reflectance_below_the_gap": 0.089, "electronic_polarisability_Å3_per_formula_unit": 24.0, "electronic_permittivity_tensor": [[3.51, 0, -0.1], [0, 3.36, 0], [-0.1, 0, 3.42]], "born_charges_e": [{"site": "K1", "mean": 1.24, "tensor": [[1.25, 0, 0.06], [0, 1.25, 0], [0, 0, 1.21]]}, {"site": "K2", "mean": 1.24, "tensor": [[1.25, 0, 0.05], [0, 1.25, 0], [0, 0, 1.23]]}, {"site": "Ru", "mean": 3.3, "tensor": [[3.76, 0, -0.51], [0, 2.88, 0], [-0.59, 0, 3.24]]}, {"site": "Cl1", "mean": -1.02, "tensor": [[-1.62, 0, 0.62], [0, -0.52, 0], [0.69, 0, -0.91]]}, {"site": "Cl2", "mean": -1.02, "tensor": [[-1.63, 0, 0.62], [0, -0.52, 0], [0.7, 0, -0.9]]}, {"site": "Cl3", "mean": -0.94, "tensor": [[-0.75, -0.34, -0.21], [-0.33, -1.09, -0.56], [-0.2, -0.55, -0.97]]}, {"site": "Cl4", "mean": -0.93, "tensor": [[-0.75, 0.34, -0.21], [0.34, -1.09, 0.57], [-0.2, 0.55, -0.96]]}]}, "ground_state": {"method": "r²SCAN+rVV10", "program": "dft", "energy_above_hull_meV_per_atom": 0, "magnetic_order": "antiferromagnetic"}, "notes_on_the_results": {"notes": ["Where the gap without exact exchange is narrow or closed, as it is here, HSE06's electronic permittivity can be far off.", "The remaining notes are on the crystal's structure and ground state.", "The crystal's relaxation began in space group Fm-3m with 9 atoms in the primitive cell, and didn't keep that symmetry.", "The ground state leaves out spin–orbit coupling, which is strong on Ru, and can change or remove the moments, and with them the order and any gap."]}, "run_times": {"this_property": ["HSE06 single point (36 atoms, 12 k-points, spin-polarised): 2.6 min on 16 vCPUs (AMD EPYC).", "HSE06 DFPT permittivity and Born charges with their ground state (36 atoms, 12 k-points, further k-points of its own for the field's response, spin-polarised): 21 min on 32 vCPUs (AMD EPYC).", "Together these used 12 vCPU-hours."]}}